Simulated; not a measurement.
{"formula": "CaSnN2", "space_group": "R-3m", "property": "band gap", "method": {"name": "HSE06, without phonons or spin–orbit coupling, but for the values that name the coupling", "program": "dft", "known_error": "In our tests on 150 semiconductors to which it gave 1 to 4 eV, HSE06 missed the measured gap by 0.3 eV on average, and was up to about 1 eV too narrow in ionic ones."}, "notes": ["HSE06's band edges were sought on its k-mesh, at points where the ground state's bands lie at or near their edges, and where its own levels pointed to a narrower gap. So a place that symmetry doesn't fix is usually taken from those bands, and is only rough.", "The change that spin–orbit coupling makes to the gap is from HSE06 made self-consistent with it.", "Coordinates of k are in the reciprocal axes of the conventional cell."], "values": {"band_gap_eV": 2.77, "gap_type": "indirect", "valence_top_at": "near k = (0, 0.12, 0.75)", "conduction_bottom_at": "Γ", "least_direct_gap_eV": 2.83, "least_direct_gap_at": "Γ", "band_gap_with_spin_orbit_eV": 2.77, "least_direct_gap_with_spin_orbit_eV": 2.83}, "measured": ["Measured: band gap 2.3 eV (UV-vis diffuse reflectance)."], "structure": {"cell": {"a": 3.308, "c": 16.536}, "sites": [["Ca", "3a", 0, 0, 0], ["Sn", "3b", 0, 0, 0.5], ["N", "6c", 0, 0, 0.2393]], "relaxed_in": "r²SCAN", "starting_structure": "a calculated one from the Alexandria database"}, "ground_state": {"method": "r²SCAN", "program": "dft", "energy_above_hull_meV_per_atom": 0, "band_gap_eV": 2.16, "band_gap_with_spin_orbit_eV": 2.16, "magnetic_order": "none"}, "run_times": {"this_property": ["HSE06 single point with band energies, 2 runs (4 atoms): 5 s (64 k-points, bands at 1 k-point) and 10 s (196 k-points, bands at 3 k-points) on 16 vCPUs (AMD EPYC).", "HSE06+SOC single point with band energies (4 atoms, 64 k-points, bands at 1 k-point): 18 s on 16 vCPUs (AMD EPYC).", "Together these used 8.8 vCPU-minutes."]}}